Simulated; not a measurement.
{"material": "amorphous SiO₂/largely crystalline HfO₂ with an oxide layer of 75% Cs and 25% Pb", "family": "dipole layers between amorphous silica and largely crystalline hafnia", "design": {"dopant": "Cs", "codopant": "Pb", "share": 25}, "added_cations_1e14_per_cm2": {"Cs": 5.44, "Pb": 1.81}, "method": "Learned potentials made this structure. NEP89 quenched the two films, and PET-MAD relaxed them, and then, with every mass set to 25 u, melted the middle of the stack at 5000 K, held it at 3200 K for 4.5 ps, cooled it to 1400 K in 9 ps and then to 100 K, and relaxed it. r²SCAN at 500 eV (PAW, Γ point, dipole correction) then relaxed it for up to 12 steps, towards 0.12 eV/Å. Atoms tagged 0 stayed where the potentials put them, and those tagged 2 moved as one body. The undoped stacks' and crystalline oxides' values were calculated beforehand in the DFT code, with the same PAW files. A threshold shift is the vacuum step of a blank, which is the same stack with a layer of HfO₂, less this stack's.", "check_against_measurements": "This method missed its check: for six elements, differences between mean shifts were 0.32 V off, where 0.25 was allowed and predicting no change gives 0.44. That supports a large change's direction, and not its size. The other quantities are unchecked. No measured shift was compared for Cs. No measured shift was compared for Pb.", "limits": "There is no silicon channel, gate metal or fixed charge, and the layer was put at the interface by hand. The potentials have no explicit long-range electrostatics. PET-MAD's energies favour large dipoles more than r²SCAN's do, so it probably exaggerates differences between layers. The slab's free faces can set its gap. The melt's height is fixed by an assumed volume for each oxide, which the added thickness mostly repeats.", "note": "This is one small glass. Its step scatters from glass to glass by 0.6 to 1.2 V, depending on the layer, so only the mean of many is a prediction. A state's shares are as the DFT code divides it among the atoms, and another division would give other shares.", "zero_of_the_shifts": "The blank only adds HfO₂ to HfO₂, which should shift nothing, yet its vacuum step lies 0.26 ± 0.05 V from that of the stack with no layer, for an unknown cause. So the zero of these shifts is unsure by about that much, and those from the blank were mostly more negative than the measured ones.", "threshold_shift_of_all_cells_V": {"mean": -2.036, "standard_error": 0.105, "cells": 127, "mean_from_the_stack_with_no_layer": -1.767}, "r2SCAN": {"vacuum_step_hafnia_less_silica_eV": 1.797, "slab_gap_eV": 2.156, "highest_filled_state_shares": {"Si": 0.0, "O": 0.96, "Hf": 0.04, "Cs": 0.0, "Pb": 0.0}, "lowest_empty_state_shares": {"Si": 0.2, "O": 0.63, "Hf": 0.0, "Cs": 0.16, "Pb": 0.02}, "threshold_shift_V": -3.27, "largest_force_left_eV_per_angstrom": 0.741, "dopants": {"Cs": {"effective_coordination_number": 3.31, "oxygen_bond_angstrom": 2.911, "share_of_its_oxygens_on_Si": 0.31, "share_of_its_oxygens_on_Hf": 0.69}, "Pb": {"effective_coordination_number": 4.33, "oxygen_bond_angstrom": 2.416, "share_of_its_oxygens_on_Si": 0.0, "share_of_its_oxygens_on_Hf": 1.0}}, "Si_O_Si_bridges": 47, "oxygens_on_one_Si": 2, "O_O_bonds": 0}, "structure_from_the_learned_potentials": {"cell_angstrom": [10.5, 10.5, 30.0], "elements": "Si Si O O O O O Si O O Si O O O Si O O O Si O O Si Si O O O O Si O O O O Si O Si O Si O Si O O O O O Si O Si Si Si O O Si Si O O O O O O Si O O O O O Si O Si Si O Si O O O O Hf O Hf Hf Hf O O O O O O Hf Hf Hf O O O Hf Hf Hf O O O O O Hf O O O O Hf Hf O O Hf O Hf O O O Hf Hf O O O Hf Hf O O Hf O Hf Hf O Hf O Hf O O O O O O O O O O O O Cs Cs O O Pb Cs O O Cs Pb O Cs Cs", "tags": "0001110101000000110010010001101100011110110111111000000001011011000101102221221221121121121221121121222211112222121212121211112221221111111122221111111111111", "positions_angstrom": [[7.484, 8.54, 6.064], [7.099, 0.85, 6.053], [1.597, 6.34, 5.722], [5.202, 0.419, 11.87], [5.295, 4.377, 11.993], [8.289, 9.308, 11.462], [4.735, 9.194, 8.731], [1.933, 8.992, 11.475], [6.748, 2.186, 5.186], [9.907, 0.914, 11.113], [2.865, 2.581, 6.189], [6.34, 3.605, 7.297], [8.898, 7.745, 6.111], [1.711, 3.65, 5.752], [1.023, 4.974, 6.363], [5.766, 0.5, 6.952], [2.702, 5.006, 12.351], [8.052, 4.5, 11.752], [5.43, 6.338, 5.828], [4.28, 2.982, 5.549], [6.62, 2.427, 10.881], [6.027, 9.98, 8.203], [9.657, 0.68, 7.883], [10.456, 3.288, 11.177], [5.428, 6.012, 7.443], [2.886, 7.628, 7.679], [1.308, 4.886, 7.965], [3.717, 3.848, 11.786], [1.573, 6.176, 10.192], [9.919, 5.189, 6.172], [6.614, 0.2, 9.538], [0.051, 5.622, 12.256], [6.574, 5.019, 8.08], [10.076, 2.051, 8.677], [5.82, 3.424, 5.756], [1.768, 1.767, 10.018], [5.709, 1.125, 10.499], [3.506, 2.379, 12.447], [1.585, 6.077, 11.808], [6.456, 7.503, 5.398], [4.377, 1.435, 9.66], [9.691, 5.225, 9.778], [7.07, 8.876, 7.612], [2.024, 7.558, 12.334], [6.614, 4.03, 11.068], [6.46, 4.846, 9.681], [9.632, 4.658, 11.28], [3.85, 0.767, 12.832], [9.505, 9.872, 10.668], [3.097, 2.569, 7.788], [2.08, 8.963, 5.592], [1.762, 10.338, 6.423], [2.645, 7.499, 6.074], [8.332, 1.097, 7.073], [2.472, 10.2, 7.867], [7.482, 9.965, 5.252], [10.321, 6.966, 8.122], [2.779, 8.718, 10.136], [4.007, 6.961, 5.385], [0.519, 5.824, 9.026], [2.639, 10.212, 12.294], [2.395, 1.121, 5.668], [9.473, 10.015, 9.011], [3.453, 3.764, 10.184], [0.201, 0.15, 6.752], [9.241, 6.435, 7.001], [7.943, 5.784, 7.692], [0.172, 2.002, 10.21], [3.154, 8.936, 8.6], [0.398, 9.092, 11.087], [3.113, 2.39, 9.364], [5.884, 4.93, 5.1], [5.689, 4.102, 22.884], [5.692, 7.602, 22.877], [8.217, 0.609, 23.078], [0.105, 7.586, 20.759], [8.214, 7.607, 23.075], [4.433, 0.602, 24.461], [2.843, 9.171, 19.458], [9.682, 4.104, 24.473], [2.963, 7.599, 23.068], [8.892, 7.606, 19.241], [4.394, 2.431, 20.937], [0.442, 0.615, 22.879], [9.672, 2.343, 20.54], [4.329, 4.674, 19.598], [4.434, 4.1, 24.466], [5.71, 0.782, 20.825], [2.8, 5.959, 19.351], [5.723, 2.354, 24.841], [6.823, 9.578, 21.173], [0.438, 4.102, 22.89], [9.683, 7.605, 24.462], [5.762, 3.998, 20.813], [0.265, 4.08, 20.657], [3.283, 2.348, 24.895], [1.747, 3.989, 19.226], [6.941, 2.368, 21.31], [0.474, 9.357, 24.824], [6.869, 3.785, 19.094], [1.851, 9.353, 23.357], [0.44, 7.601, 22.879], [2.967, 0.605, 23.07], [3.284, 9.35, 24.882], [9.43, 4.278, 18.924], [0.187, 0.567, 20.704], [2.9, 2.167, 19.624], [4.005, 7.568, 19.689], [8.533, 5.86, 24.894], [9.686, 0.606, 24.464], [5.693, 0.612, 22.882], [1.847, 2.352, 23.369], [5.539, 7.594, 15.748], [5.722, 9.353, 24.828], [1.577, 2.309, 21.253], [7.099, 5.855, 23.366], [7.948, 9.43, 19.548], [8.214, 4.106, 23.087], [4.06, 0.22, 19.849], [3.284, 5.855, 24.892], [5.221, 7.558, 17.63], [7.101, 9.357, 23.365], [1.688, 5.875, 21.156], [9.596, 9.332, 21.012], [8.071, 5.701, 19.453], [1.567, 0.587, 19.164], [4.431, 7.6, 24.456], [1.846, 5.85, 23.369], [8.535, 9.356, 24.893], [8.357, 2.311, 18.813], [0.473, 5.857, 24.84], [7.099, 2.356, 23.371], [1.357, 7.631, 19.094], [1.664, 9.315, 21.191], [3.783, 2.293, 17.832], [3.65, 9.225, 17.564], [9.644, 5.806, 20.934], [6.663, 6.189, 18.039], [9.3, 0.348, 19.041], [6.547, 8.984, 18.176], [8.535, 2.355, 24.9], [5.722, 5.854, 24.833], [0.475, 2.352, 24.843], [2.963, 4.101, 23.084], [5.998, 7.815, 11.213], [3.043, 8.244, 14.961], [6.771, 0.916, 19.103], [6.933, 5.646, 21.12], [5.165, 0.426, 17.208], [7.555, 5.856, 15.189], [4.199, 0.539, 14.328], [3.564, 6.072, 17.453], [0.067, 9.537, 16.97], [5.08, 4.21, 17.43], [8.64, 2.22, 16.942], [0.853, 3.23, 16.571], [7.613, 0.698, 13.855]]}, "structure_after_r2SCAN": {"cell_angstrom": [10.5, 10.5, 30.0], "elements": "Si Si O O O O O Si O O Si O O O Si O O O Si O O Si Si O O O O Si O O O O Si O Si O Si O Si O O O O O Si O Si Si Si O O Si Si O O O O O O Si O O O O O Si O Si Si O Si O O O O Hf O Hf Hf Hf O O O O O O Hf Hf Hf O O O Hf Hf Hf O O O O O Hf O O O O Hf Hf O O Hf O Hf O O O Hf Hf O O O Hf Hf O O Hf O Hf Hf O Hf O Hf O O O O O O O O O O O O Cs Cs O O Pb Cs O O Cs Pb O Cs Cs", "tags": "0001110101000000110010010001101100011110110111111000000001011011000101102221221221121121121221121121222211112222121212121211112221221111111122221111111111111", "positions_angstrom": [[7.484, 8.54, 6.064], [7.099, 0.85, 6.053], [1.597, 6.34, 5.722], [5.198, 0.402, 11.886], [5.298, 4.37, 11.985], [8.28, 9.231, 11.362], [4.735, 9.194, 8.731], [1.932, 8.979, 11.466], [6.748, 2.186, 5.186], [9.919, 0.882, 11.108], [2.865, 2.581, 6.189], [6.34, 3.605, 7.297], [8.898, 7.745, 6.111], [1.711, 3.65, 5.752], [1.023, 4.974, 6.363], [5.766, 0.5, 6.952], [2.701, 4.987, 12.375], [8.058, 4.475, 11.747], [5.43, 6.338, 5.828], [4.28, 2.982, 5.549], [6.626, 2.416, 10.888], [6.027, 9.98, 8.203], [9.657, 0.68, 7.883], [10.439, 3.261, 11.195], [5.428, 6.012, 7.443], [2.886, 7.628, 7.679], [1.308, 4.886, 7.965], [3.728, 3.834, 11.792], [1.578, 6.152, 10.201], [9.919, 5.189, 6.172], [6.62, 0.221, 9.518], [0.057, 5.599, 12.265], [6.574, 5.019, 8.08], [10.076, 2.051, 8.677], [5.82, 3.424, 5.756], [1.766, 1.766, 10.008], [5.721, 1.104, 10.522], [3.524, 2.372, 12.466], [1.593, 6.065, 11.816], [6.456, 7.503, 5.398], [4.384, 1.439, 9.682], [9.704, 5.207, 9.772], [7.07, 8.876, 7.612], [2.013, 7.549, 12.348], [6.612, 4.018, 11.061], [6.469, 4.821, 9.671], [9.631, 4.648, 11.273], [3.844, 0.738, 12.822], [9.512, 9.84, 10.643], [3.097, 2.569, 7.788], [2.08, 8.963, 5.592], [1.762, 10.338, 6.423], [2.645, 7.499, 6.074], [8.332, 1.097, 7.073], [2.472, 10.2, 7.867], [7.482, 9.965, 5.252], [10.321, 6.966, 8.122], [2.749, 8.694, 10.118], [4.007, 6.961, 5.385], [0.523, 5.826, 9.029], [2.609, 10.228, 12.25], [2.395, 1.121, 5.668], [9.498, 10.004, 8.989], [3.434, 3.762, 10.193], [0.201, 0.15, 6.752], [9.241, 6.435, 7.001], [7.943, 5.784, 7.692], [0.172, 1.983, 10.212], [3.154, 8.936, 8.6], [0.395, 9.06, 11.078], [3.123, 2.385, 9.371], [5.884, 4.93, 5.1], [6.715, 3.932, 22.348], [6.718, 7.432, 22.341], [9.243, 0.439, 22.542], [1.113, 7.432, 20.232], [9.24, 7.437, 22.539], [5.459, 0.432, 23.925], [3.82, 9.068, 18.934], [10.709, 3.934, 23.937], [3.989, 7.429, 22.532], [9.915, 7.434, 18.636], [5.44, 2.234, 20.377], [1.468, 0.445, 22.344], [10.69, 2.192, 20.012], [5.345, 4.486, 19.09], [5.46, 3.93, 23.931], [6.774, 0.591, 20.271], [3.856, 5.836, 18.911], [6.749, 2.184, 24.305], [7.879, 9.401, 20.565], [1.464, 3.932, 22.354], [10.709, 7.435, 23.926], [6.804, 3.804, 20.286], [1.271, 3.944, 20.157], [4.309, 2.178, 24.36], [2.754, 3.878, 18.72], [7.982, 2.186, 20.761], [1.5, 9.187, 24.288], [7.912, 3.637, 18.55], [2.877, 9.183, 22.821], [1.467, 7.431, 22.344], [3.993, 0.435, 22.535], [4.31, 9.18, 24.346], [10.457, 4.156, 18.426], [1.227, 0.42, 20.172], [3.926, 2.099, 19.096], [5.054, 7.47, 19.129], [9.559, 5.69, 24.359], [10.712, 0.436, 23.929], [6.72, 0.442, 22.346], [2.873, 2.182, 22.834], [6.341, 7.531, 15.239], [6.748, 9.183, 24.293], [2.598, 2.172, 20.713], [8.125, 5.685, 22.83], [9.035, 9.316, 18.934], [9.24, 3.936, 22.551], [5.177, 0.04, 19.18], [4.31, 5.685, 24.357], [6.207, 7.509, 17.147], [8.127, 9.187, 22.829], [2.698, 5.71, 20.647], [10.617, 9.184, 20.426], [9.058, 5.564, 18.944], [2.657, 0.456, 18.692], [5.458, 7.43, 23.92], [2.872, 5.68, 22.833], [9.562, 9.186, 24.357], [9.428, 2.185, 18.283], [1.499, 5.687, 24.305], [8.125, 2.186, 22.836], [2.411, 7.448, 18.595], [2.678, 9.163, 20.656], [4.691, 2.185, 17.244], [4.607, 9.102, 17.016], [10.639, 5.672, 20.422], [7.59, 6.062, 17.538], [10.41, 0.221, 18.444], [7.706, 8.836, 17.43], [9.561, 2.185, 24.364], [6.748, 5.684, 24.297], [1.501, 2.182, 24.308], [3.989, 3.931, 22.548], [6.113, 7.933, 12.476], [3.396, 7.584, 15.035], [7.868, 0.75, 18.548], [7.945, 5.473, 20.592], [5.969, 0.366, 16.67], [9.051, 7.291, 15.323], [4.073, 0.458, 14.329], [4.486, 5.892, 16.958], [1.558, 10.78, 16.086], [6.102, 4.183, 16.878], [9.808, 2.169, 16.407], [1.709, 4.168, 16.137], [8.573, 1.658, 13.991]]}, "run_times": ["melt and quench of 2 cells with the learned potential PET-MAD, 64 runs (157 atoms): 2,016 to 4,639 s each on 4 vCPUs (AMD EPYC, Intel Xeon).", "r²SCAN relaxation, 127 runs (157 atoms): 111 to 1,214 s each on 16 vCPUs (AMD EPYC, Intel Xeon).", "HSE06 single point, 4 runs (157 atoms): 427 to 659 s each on 16 vCPUs (AMD EPYC)."]}